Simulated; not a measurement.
{"formula": "CuSiO3·H2O", "space_group": "R-3", "property": "relaxed structure and ground state", "method": {"name": "AM05", "program": "VASP 6.6.1", "in_general": "The crystal is relaxed with density functional theory in VASP, a plane-wave PAW code, using AM05, a GGA functional, with spin. DFT starts from a learned potential's guess (PET-MAD or PET-OMat) where that lies near the starting structure, and from the starting structure too where the guess goes far. A few collinear magnetic orders are tried wherever a moment survives, and the relaxation keeps the starting symmetry unless such an order lowers it. All this is at 0 K, for perfectly ordered crystals, without zero-point energy, spin–orbit coupling, a Hubbard U or long-range dispersion forces. VASP gives the energies, forces and stresses, and our own optimiser moves the atoms and the cell, with the stress corrected for the finite cutoff."}, "structure": {"cell": {"a": 14.628, "c": 7.759}, "sites": [["Cu", "18f", 0.0021, 0.4056, 0.4326], ["H", "18f", 0.0286, 0.1507, 0.9666], ["H", "18f", 0.059, 0.8865, 0.1898], ["Si", "18f", 0.0405, 0.8235, 0.5423], ["O", "18f", 0.0178, 0.7174, 0.4369], ["O", "18f", 0.0458, 0.8669, 0.0669], ["O", "18f", 0.065, 0.5582, 0.3831], ["O", "18f", 0.0727, 0.1808, 0.4154]], "relaxed_in": "AM05", "starting_structure": "a measured one from the Crystallography Open Database", "before_relaxation": {"space_group": "R-3", "cell": {"a": 14.566, "c": 7.778}, "sites": [["Cu", "18f", 0.0039, 0.4065, 0.437], ["H", "18f", 0.04, 0.146, 0.941], ["H", "18f", 0.053, 0.891, 0.18], ["Si", "18f", 0.0418, 0.8244, 0.5413], ["O", "18f", 0.0188, 0.7193, 0.4359], ["O", "18f", 0.0398, 0.8578, 0.0785], ["O", "18f", 0.0656, 0.5588, 0.3806], ["O", "18f", 0.0715, 0.1809, 0.4173]]}}, "values": {"volume_Å3_per_atom": 9.98, "density_g_per_cm3": 3.28, "band_gap_eV": 0.59, "least_direct_gap_eV": 0.64, "magnetic_order": "antiferromagnetic", "net_spin_moment_μB_per_formula_unit": 0.0, "largest_atomic_spin_moment_μB": 0.58}, "measured": ["Measured at an unlisted temperature: a = 14.566 Å and c = 7.778 Å (Ribbe et al., American Mineralogist 62, 807, 1977; COD 9000576). The relaxed volume is 0.6% larger. In the measured cell, the relaxed fractional coordinates put every atom but H within 0.15 Å of its measured place, and every H within 0.29 Å. A measured place of H is often rough, above all where it was found with X-rays, which hardly see H and put it too near the atom that it is bonded to."], "notes_on_the_results": {"notes": ["Relaxed CuSiO₃·H₂O: space group R-3, 48 atoms in the primitive cell, 9.98 Å³ per atom, 3.28 g/cm³", "Neighbours: Cu has 5 O (4 at 1.93 to 1.98 and 1 at 2.48 Å) [1 more O at 2.84 Å]. H1 has 1 O at 1.02 Å, and faces 1 O at 1.58 Å (O–H···O 165°). H2 has 1 O at 0.99 Å, and faces 1 O at 1.87 Å (O–H···O 170°). Si has 4 O (1 at 1.62, 1 at 1.64 and 2 at 1.66 Å) [SiO₄ tetrahedron]. O1 and O3 have 1 Si at 1.62 to 1.64 Å and 2 Cu at 1.93 to 1.98 Å. O2 has 2 H at 0.99 and 1.02 Å (110° apart) and 1 Cu at 2.48 Å. O4 has 2 Si at 1.66 Å (129° apart). The shortest Cu–Cu distance is 2.98 Å, Si–Si 3.00 Å and Cu–Si 3.09 Å.", "DFT ends in this structure both from the starting structure and from a learned potential's guess.", "Elemental O couldn't be calculated in AM05, so there is no formation energy.", "Magnetism: antiferromagnetic, with no net moment. Spins are opposed in all of the Cu–Cu pairs at 2.98 Å and in 2/3 at 3.15 Å. The spins form alternating (110) layers, 1.4 to 2.8 Å apart. The moments within atomic spheres, whose radii are about 0.4 of each atom's shortest bond and so grow with it, are Cu ±0.58 and ±0.55; O1 ±0.12 and 0.00 μB. A doubled cell would be over our limit of 80 atoms, so spins that are one cell apart were parallel in every start.", "This is the lowest state found from five collinear starts. On the structure relaxed from parallel spins, rougher runs with fewer k-points give the states these energies in meV per Cu, by the share of Cu–Cu pairs that are opposed: this order (all at 2.96 Å and 2/3 at 3.16 Å), −26; none at 2.96 Å and 2/3 at 3.16 Å, −18.0; all at 2.96 Å and none at 3.16 Å, −11.1; parallel, 0. With each relaxed and with the full k-points, this state lies 30 meV per Cu below parallel spins. The list leaves out the state without moments, which lies at +70.", "This order shifts atoms by up to 0.02 Å, which is averaged out in the structure above. Before that averaging, 1/3 of Cu has 5 O (4 at 1.93 to 1.99 and 1 at 2.45 Å) and 2/3 has 5 O (4 at 1.93 to 1.98 and 1 at 2.50 Å).", "Band gap (AM05): 0.59 eV, indirect, from the zone-boundary point k = (0.5, 0, 0.5) to the zone-boundary point k = (0.5, 0.5, 0). The least direct gap is 0.64 eV, at the zone-boundary point k = (0.5, 0, 0.5). Here k is in the reciprocal axes of the conventional cell."]}, "run_times": {"this_calculation": ["The learned potential PET-MAD, first guess at the structure, which DFT may not use (48 atoms): 19 s on 4 vCPUs (Intel Xeon).", "VASP, AM05 single point, 9 runs (48 atoms): from 67 s (3×3×3 k-mesh, light settings) to 67 min (40 k-points, spin-polarised) on 32 vCPUs, summing to 2.4 h.", "The learned potential PET-OMat, finite-difference Hessian to precondition DFT's relaxation, 5 runs (48 atoms): 18 to 39 s each on 4 vCPUs (AMD EPYC), summing to 2.0 min.", "VASP, AM05 relaxation, 5 runs (48 atoms, spin-polarised): from 71 min (54 k-points, 3 steps) to 3.4 h (3×3×3 k-mesh, 11 steps) on 32 vCPUs, summing to 10 h.", "VASP, AM05 single point with band energies (48 atoms, 48 k-points, bands at 206 k-points, spin-polarised): 2.1 h on 32 vCPUs (Intel Xeon).", "Together these used 472 vCPU-hours."]}}